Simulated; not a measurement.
{"formula": "K2CuSbCl6", "space_group": "P1", "property": "band gap", "method": {"name": "HSE06, without phonons or spin–orbit coupling, but for the values that name the coupling", "program": "dft", "known_error": "In our tests on 80 compounds of Cu or Ag, HSE06 missed the measured gap by 0.35 eV on average, and was usually too narrow."}, "notes": ["HSE06's band edges were sought on its k-mesh, at points where the ground state's bands lie at or near their edges, and where its own levels pointed to a narrower gap. So a place that symmetry doesn't fix is usually taken from those bands, and is only rough.", "The change that spin–orbit coupling makes to the gap is from HSE06 made self-consistent with it.", "Coordinates of k are in the reciprocal axes of the conventional cell.", "The remaining notes are on the crystal's structure and ground state.", "r²SCAN binds monovalent Cu in halides too weakly against divalent Cu and the metal, by 0.3 to 0.5 eV for each Cu atom in our tests against measurement. So it makes the real CuCl, CuBr and CuI unstable, and halides with less Cu too stable."], "values": {"band_gap_eV": 3.06, "gap_type": "indirect", "valence_top_at": "near k = (0.01, −0.34, 0.55)", "conduction_bottom_at": "zone-boundary point k = (0.5, −0.5, 0)", "least_direct_gap_eV": 3.21, "least_direct_gap_at": "zone-boundary point k = (0, 0, 0.5)", "band_gap_with_spin_orbit_eV": 2.94, "least_direct_gap_with_spin_orbit_eV": 3.11}, "structure": {"cell": {"a": 6.57, "b": 7.446, "c": 7.366, "alpha": 120.31, "beta": 100.22, "gamma": 105.48}, "sites": [["K", "1a", 0, 0, 0], ["K", "1a", 0.3607, 0.8225, 0.4607], ["Cu", "1a", 0.771, 0.5773, 0.2369], ["Sb", "1a", 0.1763, 0.4071, 0.7127], ["Cl", "1a", 0.4073, 0.2629, 0.4821], ["Cl", "1a", 0.3941, 0.3792, 0.0359], ["Cl", "1a", 0.4488, 0.8164, 0.9053], ["Cl", "1a", 0.8754, 0.9438, 0.5415], ["Cl", "1a", 0.9397, 0.4133, 0.3776], ["Cl", "1a", 0.9535, 0.5895, 1.0029]], "relaxed_in": "r²SCAN+rVV10", "starting_structure": "a calculated one from the Alexandria database"}, "ground_state": {"method": "r²SCAN+rVV10", "program": "dft", "energy_above_hull_meV_per_atom": 38, "band_gap_eV": 2.04, "band_gap_with_spin_orbit_eV": 1.91, "magnetic_order": "none"}, "run_times": {"this_property": ["HSE06 single point with band energies, 2 runs (10 atoms): 12 s (3×3×3 k-mesh, bands at 5 k-points) and 62 s (36 k-points, bands at 10 k-points) on 16 vCPUs.", "HSE06+SOC single point with band energies (10 atoms, 3×3×3 k-mesh, bands at 5 k-points): 75 s on 16 vCPUs (AMD EPYC).", "Together these used 40 vCPU-minutes."]}}